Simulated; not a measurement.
{"formula": "Y3Ge2", "space_group": "P4/mbm", "property": "Bader charges", "method": {"name": "r²SCAN, with Bader's analysis of the density", "program": "our DFT code", "known_error": "In our tests on over 100 crystals, our DFT code's and VASP's mean charges of an element differed by 0.01 e in the median, and by about 0.3 e at most, in perchlorates, where our DFT code's match a calculation with all the electrons."}, "notes": ["Sites are numbered by element in the order of the structure's list, and are given only where an element's atoms differ by 0.05 e or more.", "A Bader charge is not an oxidation state: in a salt it's usually smaller, and in an alloy it also counts how the atoms share the space.", "Our own script averages the atoms' charges, and gives any maximum of the density on a bond between two like atoms of a non-metal or metalloid to those atoms.", "Electrons between the atoms, as in an electride, count as an atom's unless the density has a maximum there."], "caution": "The crystal's structure or ground state is in some doubt; see the notes after the results.", "structure": {"cell": {"a": 7.587, "c": 4.255}, "sites": [["Y", "2a", 0, 0, 0], ["Y", "4h", 0.1726, 0.6726, 0.5], ["Ge", "4g", 0.376, 0.876, 0]], "relaxed_in": "r²SCAN", "starting_structure": "a calculated one from the Alexandria database"}, "values": {"mean_charges_e": {"Y": 1.28, "Ge": -1.91}, "charges_of_unlike_sites_e": {"Y1": 0.92, "Y2": 1.45}, "mean_basin_volumes_Å3": {"Y": 19.9, "Ge": 31.4}}, "ground_state": {"method": "r²SCAN", "program": "our DFT code", "energy_above_hull_meV_per_atom": 80, "magnetic_order": "ferromagnetic", "kind_of_order_is_decided_in_this_method": false}, "notes_on_the_results": {"notes": ["The remaining notes are on the crystal's structure and ground state.", "The magnetic order is undecided, since a rougher run with opposed spins, which are slight within the atomic spheres, ended near or below parallel spins and wasn't followed up. DFT often gives a metal weak moments that the real one lacks, so this one's may not be real."]}, "run_times": {"this_property": ["Our DFT code, r²SCAN single point with Bader charges (10 atoms, 350 k-points, spin-polarised): 23 s on 16 vCPUs (AMD EPYC)."]}}